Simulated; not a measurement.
{"formula": "YCoGe", "space_group": "Pnma", "property": "plasma frequency and Fermi velocity", "method": {"name": "r²SCAN", "program": "The DFT code and BoltzTraP2 26.3.1", "known_error": "In our tests on 28 metals, its plasma frequencies missed the measured ones by 13% in the median and were mostly too high, most of all in the magnets Fe and FeSn, at 1.7 and 2.6 times the measured."}, "notes": ["BoltzTraP2 interpolated the bands from 2717 irreducible k-points. The sums over the Fermi surface are at 300 K, without spin–orbit coupling. The plasma frequency is Drude's, unscreened. All electrons are taken to have one mean free path λ, which isn't calculated. Correlations that make electrons heavier are left out.", "These are the figures of the magnetic order that is given, and can change much with that order.", "The remaining notes are on the crystal's structure and ground state.", "A real form can lie above another if it is made at high pressure or temperature. DFT can also misrank two forms, as r²SCAN puts rutile above anatase, and hcp Co above bcc.", "r²SCAN puts the magnetic metals Cr, Fe and Co too low in energy beside many of their compounds, so one that has been made can seem unstable, most of all where that element is among its competing phases.", "A non-collinear magnetic order, of which none was calculated, may be lower.", "r²SCAN can give a metal moments that are too large, or that the real one lacks, and can choose the wrong order."], "caution": "The crystal's structure or ground state is in some doubt; see the notes after the results.", "values": {"plasma_frequency_eV": 1.64, "rms_fermi_velocity_1e5_m_per_s": 2.01, "resistivity_times_mean_free_path_1e-16_ohm_m2": 41.6, "lowest_plasma_frequency_eV": 1.34, "highest_plasma_frequency_eV": 2.0, "resistivity_times_mean_free_path_along_best_axis_1e-16_ohm_m2": 31.5, "resistivity_times_mean_free_path_along_worst_axis_1e-16_ohm_m2": 54.2}, "structure": {"cell": {"a": 6.978, "b": 4.244, "c": 7.235}, "sites": [["Y", "4c", 0.0136, 0.25, 0.2017], ["Co", "4c", 0.3448, 0.25, 0.9374], ["Ge", "4c", 0.2041, 0.25, 0.6003]], "relaxed_in": "r²SCAN", "starting_structure": "a calculated one from the Materials Project"}, "ground_state": {"method": "r²SCAN", "program": "dft", "energy_above_hull_meV_per_atom": 26, "magnetic_order": "antiferromagnetic"}, "notes_on_the_results": {"notes": ["The plasma frequency is 2.00 eV along c, 1.49 along a and 1.34 along b, with a root mean square of 1.64.", "The resistivity times λ is 31.5 × 10⁻¹⁶ Ω m² along c, 45.9 along a and 54.2 along b, with a harmonic mean of 41.6.", "The remaining notes are on the crystal's structure and ground state.", "Another structure of this formula, one built by analogy with a form of CeCoGe, in space group P4/nmm, lies 19 meV per atom below the crystal.", "In its magnetic order, a distortion strains the crystal by up to 0.4% and shifts atoms by up to 0.02 Å, which is averaged out in the structure that is given."]}, "run_times": {"this_property": ["r²SCAN single point with band energies, 19 runs (24 atoms, 216 k-points, spin-polarised): from 66 s (bands at 63 k-points) to 2.5 min (bands at 339 k-points) on 16 vCPUs (AMD EPYC), summing to 38 min.", "BoltzTraP2, band interpolation and Boltzmann transport, 5 runs (24 atoms, 20 bands): from 4 s (63 irreducible k-points) to 57 s (2,717 irreducible k-points) on 4 vCPUs (AMD EPYC), summing to 84 s.", "Together these used 10 vCPU-hours."]}}